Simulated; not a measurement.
{"material": "amorphous SiO₂/largely crystalline HfO₂ with an oxide layer of 50% Ag and 50% Ba", "family": "dipole layers between amorphous silica and largely crystalline hafnia", "design": {"dopant": "Ag", "codopant": "Ba", "share": 50}, "added_cations_1e14_per_cm2": {"Ag": 3.63, "Ba": 3.63}, "method": "Learned potentials made this structure. NEP89 quenched the two films, and PET-MAD relaxed them, and then, with every mass set to 25 u, melted the middle of the stack at 5000 K, held it at 3200 K for 4.5 ps, cooled it to 1400 K in 9 ps and then to 100 K, and relaxed it. r²SCAN at 500 eV (PAW, Γ point, dipole correction) then relaxed it for up to 12 steps, towards 0.12 eV/Å. Atoms tagged 0 stayed where the potentials put them, and those tagged 2 moved as one body. The undoped stacks' and crystalline oxides' values were calculated beforehand in the DFT code, with the same PAW files. A threshold shift is the vacuum step of a blank, which is the same stack with a layer of HfO₂, less this stack's.", "check_against_measurements": "This method missed its check: for six elements, differences between mean shifts were 0.32 V off, where 0.25 was allowed and predicting no change gives 0.44. That supports a large change's direction, and not its size. The other quantities are unchecked. No measured shift was compared for Ag. No measured shift was compared for Ba.", "limits": "There is no silicon channel, gate metal or fixed charge, and the layer was put at the interface by hand. The potentials have no explicit long-range electrostatics. PET-MAD's energies favour large dipoles more than r²SCAN's do, so it probably exaggerates differences between layers. The slab's free faces can set its gap. The melt's height is fixed by an assumed volume for each oxide, which the added thickness mostly repeats.", "note": "This is one small glass. Its step scatters from glass to glass by 0.6 to 1.2 V, depending on the layer, so only the mean of many is a prediction. A state's shares are as the DFT code divides it among the atoms, and another division would give other shares.", "zero_of_the_shifts": "The blank only adds HfO₂ to HfO₂, which should shift nothing, yet its vacuum step lies 0.26 ± 0.05 V from that of the stack with no layer, for an unknown cause. So the zero of these shifts is unsure by about that much, and those from the blank were mostly more negative than the measured ones.", "threshold_shift_of_all_cells_V": {"mean": -1.157, "standard_error": 0.089, "cells": 121, "mean_from_the_stack_with_no_layer": -0.899}, "r2SCAN": {"vacuum_step_hafnia_less_silica_eV": -0.946, "slab_gap_eV": 2.812, "highest_filled_state_shares": {"O": 0.46, "Si": 0.0, "Hf": 0.01, "Ba": 0.02, "Ag": 0.5}, "lowest_empty_state_shares": {"O": 0.45, "Si": 0.03, "Hf": 0.04, "Ba": 0.04, "Ag": 0.45}, "threshold_shift_V": -0.981, "largest_force_left_eV_per_angstrom": 0.073, "dopants": {"Ag": {"effective_coordination_number": 1.98, "oxygen_bond_angstrom": 2.098, "share_of_its_oxygens_on_Si": 0.33, "share_of_its_oxygens_on_Hf": 0.5}, "Ba": {"effective_coordination_number": 4.94, "oxygen_bond_angstrom": 2.682, "share_of_its_oxygens_on_Si": 0.45, "share_of_its_oxygens_on_Hf": 0.5}}, "Si_O_Si_bridges": 47, "oxygens_on_one_Si": 3, "O_O_bonds": 0}, "structure_from_the_learned_potentials": {"cell_angstrom": [10.5, 10.5, 29.0], "elements": "O O O O Si O O Si Si Si O O Si O O O O Si Si O O O O O Si Si O Si O O O O O Si Si Si O Si Si Si Si O O O O O O Si O O O O O O O O O O Si Si Si O O Si O O Si O O O Si O O O O O Hf O O Hf O O O O Hf O O O O O O O Hf O Hf O Hf O O Hf O O Hf Hf Hf Hf O Hf Hf O O Hf O O Hf O O O O O O Hf Hf O Hf O O O O O Hf Hf Hf O O Hf O Hf O O Hf O O O Ba Ba Ag Ag O O O O Ba Ag Ag Ba O O", "tags": "10110100000110001001000101100101011111111000110110010101111011101001000121111222212212211111221112221112111221121212212121112112121222221221122211111111111111", "positions_angstrom": [[1.564, 6.092, 10.606], [8.428, 9.501, 7.345], [1.287, 2.478, 9.535], [2.047, 6.324, 13.174], [6.46, 1.243, 5.868], [8.417, 8.11, 12.186], [7.334, 5.438, 5.585], [0.918, 10.482, 6.382], [5.293, 10.36, 8.113], [8.407, 6.592, 6.044], [3.147, 2.494, 5.951], [3.769, 7.702, 14.552], [7.174, 8.14, 11.195], [2.041, 4.934, 5.922], [6.105, 4.55, 7.835], [6.341, 0.931, 7.461], [5.26, 0.056, 9.704], [0.314, 2.493, 8.195], [7.405, 8.448, 8.04], [1.529, 0.916, 12.017], [0.814, 1.424, 7.105], [8.409, 8.034, 5.213], [5.873, 8.886, 7.652], [4.731, 5.452, 9.813], [0.693, 5.272, 6.789], [6.203, 0.404, 10.968], [5.449, 1.532, 11.93], [3.574, 0.929, 5.996], [9.287, 2.164, 8.588], [5.158, 2.864, 9.811], [3.861, 0.274, 7.472], [2.793, 8.995, 12.524], [2.281, 0.068, 5.484], [0.5, 9.287, 9.148], [3.219, 7.513, 13.065], [1.11, 5.55, 12.051], [3.016, 2.781, 11.443], [0.37, 6.289, 9.448], [9.184, 1.26, 9.978], [9.83, 7.819, 12.876], [1.599, 9.804, 11.756], [7.872, 6.982, 7.536], [10.147, 10.115, 5.434], [5.003, 0.852, 5.198], [6.592, 6.59, 11.325], [10.384, 7.852, 9.499], [0.218, 3.897, 7.454], [4.594, 2.834, 11.354], [0.297, 9.014, 12.368], [9.927, 5.966, 6.018], [1.153, 6.205, 8.017], [5.228, 4.262, 12.016], [7.592, 0.254, 5.208], [1.756, 9.56, 10.159], [3.555, 4.084, 7.962], [7.639, 1.058, 10.511], [4.23, 6.855, 12.009], [10.166, 6.251, 12.467], [1.273, 2.426, 11.209], [6.264, 4.364, 6.203], [5.16, 5.782, 11.315], [9.868, 10.351, 9.632], [9.691, 5.304, 9.786], [4.898, 4.13, 8.875], [9.969, 2.064, 11.169], [6.743, 2.852, 5.754], [3.355, 4.049, 6.336], [0.918, 3.912, 12.097], [0.94, 9.397, 7.586], [4.732, 4.597, 5.648], [8.635, 9.6, 5.735], [7.497, 8.455, 9.655], [4.592, 9.554, 21.986], [8.611, 2.572, 18.168], [0.714, 1.016, 19.312], [3.096, 6.23, 18.071], [9.698, 4.454, 18.285], [7.36, 0.808, 23.746], [2.063, 9.552, 21.78], [0.82, 2.555, 23.368], [7.36, 7.81, 23.758], [8.424, 7.795, 20.195], [7.36, 4.303, 23.752], [4.917, 4.308, 23.795], [4.466, 0.748, 18.184], [4.917, 7.802, 23.797], [4.596, 2.557, 21.981], [0.677, 7.825, 20.032], [8.47, 0.763, 20.086], [8.472, 4.352, 20.108], [3.219, 4.375, 20.067], [0.388, 9.338, 18.026], [6.065, 2.555, 23.375], [9.839, 9.554, 21.989], [4.519, 4.286, 18.261], [4.464, 4.09, 16.242], [7.125, 2.534, 19.634], [4.918, 0.807, 23.797], [7.312, 6.063, 21.797], [6.064, 9.554, 23.378], [8.372, 9.475, 18.144], [3.196, 7.806, 20.15], [9.595, 0.655, 18.146], [0.815, 6.055, 23.371], [1.956, 2.579, 19.73], [1.8, 9.574, 19.598], [3.098, 2.598, 18.138], [3.477, 7.805, 22.266], [6.06, 6.056, 23.378], [8.405, 6.119, 18.129], [3.083, 9.37, 18.082], [8.724, 7.806, 22.279], [5.956, 4.268, 19.805], [7.31, 9.556, 21.793], [7.033, 6.006, 19.674], [4.594, 6.057, 21.978], [10.173, 4.309, 23.799], [0.399, 6.274, 18.063], [2.114, 7.808, 23.744], [5.744, 2.534, 18.029], [9.84, 6.058, 21.985], [1.821, 6.074, 19.632], [7.005, 9.609, 19.687], [3.159, 0.756, 20.068], [3.48, 4.306, 22.263], [5.942, 0.829, 19.815], [5.619, 6.115, 18.113], [2.067, 2.557, 21.78], [5.937, 7.796, 20.021], [2.114, 4.302, 23.737], [4.52, 7.801, 18.598], [3.482, 0.805, 22.263], [8.728, 4.307, 22.278], [10.174, 0.806, 23.798], [9.843, 2.559, 21.985], [0.819, 9.552, 23.37], [0.303, 3.777, 16.78], [8.731, 0.806, 22.275], [2.114, 0.803, 23.734], [0.702, 4.211, 19.61], [9.657, 7.811, 18.657], [2.064, 6.061, 21.784], [10.171, 7.803, 23.802], [7.316, 2.561, 21.791], [1.685, 7.651, 16.132], [6.194, 2.465, 15.429], [9.741, 9.798, 15.272], [9.362, 3.781, 15.339], [10.086, 1.026, 16.268], [6.343, 9.459, 11.722], [4.252, 0.951, 16.276], [7.764, 4.17, 14.141], [2.08, 2.254, 15.718], [4.42, 5.886, 15.32], [8.153, 6.178, 14.786], [8.391, 4.226, 11.554], [5.611, 9.476, 18.117], [9.715, 7.854, 14.498]]}, "structure_after_r2SCAN": {"cell_angstrom": [10.5, 10.5, 29.0], "elements": "O O O O Si O O Si Si Si O O Si O O O O Si Si O O O O O Si Si O Si O O O O O Si Si Si O Si Si Si Si O O O O O O Si O O O O O O O O O O Si Si Si O O Si O O Si O O O Si O O O O O Hf O O Hf O O O O Hf O O O O O O O Hf O Hf O Hf O O Hf O O Hf Hf Hf Hf O Hf Hf O O Hf O O Hf O O O O O O Hf Hf O Hf O O O O O Hf Hf Hf O O Hf O Hf O O Hf O O O Ba Ba Ag Ag O O O O Ba Ag Ag Ba O O", "tags": "10110100000110001001000101100101011111111000110110010101111011101001000121111222212212211111221112221112111221121212212121112112121222221221122211111111111111", "positions_angstrom": [[1.572, 6.104, 10.596], [8.428, 9.501, 7.345], [1.298, 2.473, 9.524], [2.067, 6.315, 13.161], [6.46, 1.243, 5.868], [8.426, 8.092, 12.187], [7.334, 5.438, 5.585], [0.918, 10.482, 6.382], [5.293, 10.36, 8.113], [8.407, 6.592, 6.044], [3.147, 2.494, 5.951], [3.835, 7.686, 14.511], [7.184, 8.131, 11.198], [2.041, 4.934, 5.922], [6.105, 4.55, 7.835], [6.341, 0.931, 7.461], [5.269, 0.054, 9.703], [0.314, 2.493, 8.195], [7.405, 8.448, 8.04], [1.531, 0.893, 11.996], [0.814, 1.424, 7.105], [8.409, 8.034, 5.213], [5.873, 8.886, 7.652], [4.748, 5.448, 9.807], [0.693, 5.272, 6.789], [6.216, 0.393, 10.966], [5.464, 1.526, 11.922], [3.574, 0.929, 5.996], [9.287, 2.164, 8.588], [5.16, 2.859, 9.799], [3.861, 0.274, 7.472], [2.804, 8.986, 12.519], [2.281, 0.068, 5.484], [0.503, 9.278, 9.147], [3.245, 7.502, 13.044], [1.127, 5.542, 12.036], [3.03, 2.753, 11.438], [0.377, 6.287, 9.447], [9.193, 1.253, 9.975], [9.843, 7.79, 12.863], [1.607, 9.783, 11.747], [7.872, 6.982, 7.536], [10.147, 10.115, 5.434], [5.003, 0.852, 5.198], [6.604, 6.58, 11.327], [10.377, 7.845, 9.488], [0.218, 3.897, 7.454], [4.607, 2.823, 11.344], [0.308, 8.984, 12.351], [9.927, 5.966, 6.018], [1.153, 6.205, 8.017], [5.23, 4.254, 12.008], [7.592, 0.254, 5.208], [1.764, 9.535, 10.149], [3.555, 4.084, 7.962], [7.652, 1.044, 10.514], [4.226, 6.855, 11.958], [10.18, 6.229, 12.442], [1.28, 2.408, 11.198], [6.264, 4.364, 6.203], [5.173, 5.773, 11.309], [9.877, 10.347, 9.625], [9.712, 5.289, 9.773], [4.898, 4.13, 8.875], [9.988, 2.053, 11.163], [6.743, 2.852, 5.754], [3.355, 4.049, 6.336], [0.945, 3.905, 12.069], [0.94, 9.397, 7.586], [4.732, 4.597, 5.648], [8.635, 9.6, 5.735], [7.498, 8.452, 9.655], [4.617, 9.5, 21.88], [8.65, 2.516, 18.064], [0.756, 0.971, 19.206], [3.125, 6.181, 17.966], [9.742, 4.397, 18.189], [7.386, 0.754, 23.64], [2.088, 9.498, 21.674], [0.846, 2.501, 23.263], [7.386, 7.756, 23.652], [8.452, 7.745, 20.085], [7.386, 4.249, 23.646], [4.943, 4.254, 23.689], [4.504, 0.694, 18.098], [4.942, 7.748, 23.691], [4.621, 2.503, 21.875], [0.708, 7.772, 19.924], [8.508, 0.707, 19.979], [8.506, 4.297, 20.001], [3.256, 4.32, 19.957], [0.427, 9.293, 17.931], [6.091, 2.501, 23.269], [9.864, 9.5, 21.883], [4.558, 4.212, 18.166], [4.484, 4.03, 16.142], [7.17, 2.476, 19.529], [4.944, 0.753, 23.691], [7.337, 6.009, 21.691], [6.09, 9.5, 23.272], [8.408, 9.432, 18.035], [3.227, 7.75, 20.043], [9.64, 0.607, 18.038], [0.841, 6.001, 23.265], [1.986, 2.528, 19.627], [1.836, 9.525, 19.495], [3.148, 2.533, 18.042], [3.503, 7.751, 22.16], [6.085, 6.002, 23.272], [8.439, 6.063, 18.026], [3.117, 9.309, 17.985], [8.75, 7.752, 22.174], [5.992, 4.205, 19.703], [7.336, 9.502, 21.687], [7.066, 5.948, 19.568], [4.62, 6.003, 21.872], [10.198, 4.255, 23.694], [0.434, 6.215, 17.971], [2.139, 7.754, 23.638], [5.794, 2.474, 17.922], [9.866, 6.004, 21.879], [1.859, 6.018, 19.527], [7.044, 9.554, 19.58], [3.192, 0.703, 19.964], [3.506, 4.252, 22.157], [5.98, 0.775, 19.715], [5.654, 6.05, 18.022], [2.093, 2.503, 21.674], [5.97, 7.74, 19.922], [2.139, 4.248, 23.631], [4.562, 7.745, 18.504], [3.508, 0.751, 22.158], [8.754, 4.253, 22.172], [10.199, 0.752, 23.692], [9.868, 2.505, 21.88], [0.844, 9.498, 23.264], [0.391, 3.693, 16.736], [8.756, 0.752, 22.169], [2.139, 0.749, 23.628], [0.741, 4.154, 19.521], [9.692, 7.76, 18.558], [2.09, 6.007, 21.678], [10.197, 7.749, 23.696], [7.341, 2.507, 21.685], [1.737, 7.594, 16.076], [6.234, 2.386, 15.332], [9.774, 9.772, 15.191], [9.442, 3.695, 15.278], [10.144, 1.002, 16.169], [6.359, 9.455, 11.73], [4.296, 0.877, 16.191], [7.827, 4.084, 14.082], [2.172, 2.237, 15.604], [4.528, 5.86, 15.245], [8.219, 6.088, 14.805], [8.405, 4.219, 11.558], [5.652, 9.419, 18.022], [9.741, 7.8, 14.482]]}, "run_times": ["melt and quench of 2 cells with the learned potential PET-MAD, 64 runs (158 atoms): 1,926 to 5,491 s each on 4 vCPUs (AMD EPYC, Intel Xeon).", "r²SCAN relaxation, 122 runs (158 atoms): 113 to 1,238 s each on 16 vCPUs (AMD EPYC, Intel Xeon).", "HSE06 single point, 3 runs (158 atoms): 436 to 869 s each on 16 vCPUs (AMD EPYC, Intel Xeon)."]}